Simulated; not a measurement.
{"formula": "Ta2Ru3Ge2", "space_group": "R3m", "property": "electric field gradients and quadrupole couplings", "method": {"name": "r²SCAN", "program": "dft", "known_error": "In our tests on 74 crystals, 83 quadrupole couplings of various elements lay typically 10% from the measured ones, and within 25% four times in five, though small ones can be far off."}, "notes": ["The gradients are for atoms at rest. Vzz is the tensor's principal value of largest size. A coupling is the size of eQVzz/h, for the isotope's tabulated quadrupole moment Q (Stone, IAEA, INDC(NDS)-0833, 2021). A site's number counts its element's sites in the structure's order.", "Spin–orbit coupling is left out, which can move the gradients at and beside Ta. In our tests it moved some heavy elements' by next to nothing, and Bi's in Bi₂Se₃ by over half.", "The remaining notes are on the crystal's structure and ground state.", "In an intermetallic compound, boride, carbide or silicide of a transition metal, the gap in r²SCAN can be too wide as well as too narrow."], "values": {"sites": {"Ta1": {"Vzz_1e21_V_per_m2": -30.8, "asymmetry": 0.0, "isotope": "181Ta", "quadrupole_coupling_size_MHz": 2361, "highest_NQR_line_MHz": 506}, "Ta2": {"Vzz_1e21_V_per_m2": 27.2, "asymmetry": 0.0, "isotope": "181Ta", "quadrupole_coupling_size_MHz": 2085, "highest_NQR_line_MHz": 447}, "Ru1": {"Vzz_1e21_V_per_m2": 3.5, "asymmetry": 0.0, "isotope": "101Ru", "quadrupole_coupling_size_MHz": 38.9, "highest_NQR_line_MHz": 11.7}, "Ru2": {"Vzz_1e21_V_per_m2": -1.43, "asymmetry": 0.0, "isotope": "101Ru", "quadrupole_coupling_size_MHz": 15.9, "highest_NQR_line_MHz": 4.77}, "Ru3": {"Vzz_1e21_V_per_m2": -1.16, "asymmetry": 0.0, "isotope": "101Ru", "quadrupole_coupling_size_MHz": 12.9, "highest_NQR_line_MHz": 3.88}, "Ge1": {"Vzz_1e21_V_per_m2": 6.55, "asymmetry": 0.0, "Vzz_axis": "along c (towards a neighbouring Ru)", "isotope": "73Ge", "quadrupole_coupling_size_MHz": 31.0, "highest_NQR_line_MHz": 5.17}, "Ge2": {"Vzz_1e21_V_per_m2": -3.17, "asymmetry": 0.0, "Vzz_axis": "along c (towards a neighbouring Ru)", "isotope": "73Ge", "quadrupole_coupling_size_MHz": 15.0, "highest_NQR_line_MHz": 2.5}}}, "structure": {"cell": {"a": 4.285, "c": 20.887}, "sites": [["Ta", "3a", 0, 0, 0], ["Ta", "3a", 0, 0, 0.4908], ["Ru", "3a", 0, 0, 0.1226], ["Ru", "3a", 0, 0, 0.619], ["Ru", "3a", 0, 0, 0.8719], ["Ge", "3a", 0, 0, 0.2535], ["Ge", "3a", 0, 0, 0.7413]], "relaxed_in": "r²SCAN", "starting_structure": "a calculated one from the Open Quantum Materials Database"}, "ground_state": {"method": "r²SCAN", "program": "dft", "energy_above_hull_meV_per_atom": 0, "magnetic_order": "none"}, "notes_on_the_results": {"notes": ["By Löwdin's projections, Ge1's p orbital along the axis of Vzz holds 0.94 electrons, and the two across it 1.02 each on average; Ge2's p orbital along the axis of Vzz holds 1.03 electrons, and the two across it 1.00 each on average. These counts move charge from anions to cations, so they compare only between sites with like neighbours, and to about 0.03 electron. In our tests an imbalance of under 0.2 electron followed the gradient poorly."]}, "run_times": {"this_property": ["r²SCAN single point with electric field gradients (7 atoms, 392 k-points): 14 s on 4 vCPUs (AMD EPYC).", "r²SCAN single point (7 atoms, 392 k-points): 17 s on 4 vCPUs (AMD EPYC).", "Together these used 2.1 vCPU-minutes."]}}